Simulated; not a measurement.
{"fragment": "Si2", "formula": "Si2", "face": "RhAl(110)", "about": "Part of a survey of atoms and small clusters of C, B, Si and P, some with N or O, which a precursor or co-reactant might leave in the thermal atomic layer deposition of RhAl on itself. The slab was cut from the crystal at rev-vdW-DF2's lattice (a = 2.990 Å), and is 6.4 Å thick, with its lowest 50% of atoms held and Al and Rh outermost. In rev-vdW-DF2 it had the lowest surface energy of 8 endings of 5 low-index faces that aren't polar, each in its smallest cell, at chemical potentials midway between those of the film's equilibria with its two neighbouring solids. In rev-vdW-DF2's tests of this slab with Cl, CO and an adatom, a finer k-mesh than the energies' moved an energy of adsorption by up to 0.04 eV (2.3%), a wider cell (where the site was the same) by 0.009 eV (0.5%), and more held layers by 0.06 eV (3.7%), where the percentages are of those energies' mean size.", "method": "Plane-wave PAW DFT. rev-vdW-DF2 made the structures and vibrations, from starts that learned potentials proposed, and r²SCAN+rVV10, optB88-vdW and RPBE are single points on those structures. optB88-vdW is close kin to rev-vdW-DF2, so their agreement shows little, and RPBE has no dispersion, so it binds large fragments too weakly. A star marks what is adsorbed. Each fragment is alone in its cell on a clean face, where a film that grows is crowded and rough. Energies are electronic, with no zero-point energy unless they say so. The slab is Al32Rh32, with its lowest 32 atoms held, in a cell of 1.01 nm² by 22.5 Å, with a dipole correction. Its k-mesh is 2×2 shifted for structures and 3×3 for energies, which are extrapolated from a Gaussian smearing of 0.2 eV. Each energy had a search for lower electronic states. rev-vdW-DF2's also tested for a magnet, and the other methods have spin only where it found one. Free molecules and solids were relaxed in rev-vdW-DF2 too, in cells and meshes of their own, and each method has one cutoff for them and the slab. Atoms count as bonded within 1.22 times the sum of their covalent radii plus 0.1 Å, and hollows of different stacking aren't told apart. Wavenumbers are with the slab held still, so by the reduced mass the stretch of a bond to one of its atoms is too low, by up to about half where that atom is much the lighter.", "search": "The learned potential PET-MAD relaxed 40 starts, which were made by docking it at random sites. It then tried 16 changes to the lowest. Another learned potential relaxed 48 more starts. DFT relaxed 2 of the proposed structures.", "known_errors": ["Against 9 binding energies of H, O and small molecules on Ru, Rh and Ir, derived from measurements, the mean absolute error was 0.33 eV (29% of the mean size) in rev-vdW-DF2, 0.49 (43%) in r²SCAN+rVV10, 0.33 (29%) in optB88-vdW and 0.29 (25%) in RPBE. In rev-vdW-DF2, all of them were too strong. RPBE's error is mostly that of NH₃ and two alkanes, which it binds too weakly or not at all. In rev-vdW-DF2, 7 differences between them of over 0.2 eV (0.61 on average) were 25% off, and 100% had the right sign. So rev-vdW-DF2 missed our pass mark (0.2 eV and 25%, with differences under 50% off and 85% right in sign). Trends between faces are barely tested. No measured case had a halogen, a precursor or a large ligand, or was on Mo or a compound.", "No measured case had B, Si, P, a bare cluster or a C–C scission, and the error in an energy of formation grows with each atom.", "A random 75 early fragments were searched again, about three times as hard and from another seed. In rev-vdW-DF2 that found a state over 0.1 eV lower (3% of a mean formation energy) in 6 of them, by at most 0.8 eV. The larger ones among them had had about 50 to 65 starts on PET-MAD, where later ones have 112."], "first_starts_that_became_something_else_on_PET-MAD": {"2 Si*": 6}, "formation_energy_eV": {"reaction": "2 SiH4(g) → Si2* + 4 H2(g)", "rev-vdW-DF2": -0.83, "r²SCAN+rVV10": -0.72, "optB88-vdW": -0.57, "RPBE": -0.28, "range": "0.55 eV, 92% of their mean size (0.26 eV without RPBE)", "signs": "agree"}, "formation_energy_per_atom_eV": {"rev-vdW-DF2": -0.41, "r²SCAN+rVV10": -0.36, "optB88-vdW": -0.28, "RPBE": -0.14}, "in_rev-vdW-DF2": {"bonded": "Si to 1 Al and 2 Rh (×2)", "bonds_to_the_slab_Å": {"Si1–Rh(s)": [2.43, 2.43], "Si1–Al(s)": [2.44], "Si2–Rh(s)": [2.43, 2.43], "Si2–Al(s)": [2.44]}, "own_bonds_Å": {"Si1–Si2": 2.59}, "bader_charge_e": 0.09, "bader_charges_e": {"Si1": 0.04, "Si2": 0.04}, "work_function_eV": {"clean": 5.05, "with_it": 4.94}, "d_band_centre_of_the_bonded_atoms_when_clean_eV": -1.61, "largest_move_of_a_slab_atom_Å": 0.4, "wavenumbers_cm-1": "165 183 193 206 291 301", "poses_and_their_eV_above_it_on_the_structures_mesh": [["Si to 1 Al and 2 Rh (×2)", 0.0], ["Si to 2 Al and 2 Rh; Si to 1 Al and 2 Rh", 0.13]], "structure_Å": "Si1 0.00 0.00 1.67; Si2 -2.12 1.49 1.67; Al(s) -1.06 0.75 -0.40; Rh(s) 1.53 0.72 -0.07; Rh(s) -0.17 -1.69 -0.07; Rh(s) -1.95 3.18 -0.07; Rh(s) -3.65 0.78 -0.07"}, "doubts": ["Some of these results are doubtful; see the notes after them."], "notes_on_the_results": {"doubts": ["It has Si and Si 2.59 Å apart, well beyond a single bond, so they're neighbours with at most a weak bond, and parting them may be no more than a hop."]}, "run_times": ["a search for a fragment's poses with the learned potential PET-MAD (66 atoms): 153 s on 16 vCPUs (Intel Xeon).", "relaxations with a learned potential, and not DFT (66 atoms): 3 s on one shared H100.", "rev-vdW-DF2 relaxation of a slab, 3 runs (64 to 66 atoms): 21 to 49 s each on 16 vCPUs (AMD EPYC, Intel Xeon).", "rev-vdW-DF2 single point on a slab, with a search for lower electronic states, 3 runs (64 to 66 atoms): 12 to 285 s each on 16 vCPUs (AMD EPYC, Intel Xeon).", "r²SCAN+rVV10 single point on a slab, with a search for lower electronic states, 2 runs (64 to 66 atoms): 55 to 110 s each on 16 vCPUs (AMD EPYC, Intel Xeon).", "optB88-vdW single point on a slab, with a search for lower electronic states, 2 runs (64 to 66 atoms): 19 to 24 s each on 16 vCPUs (AMD EPYC).", "RPBE single point on a slab, with a search for lower electronic states, 2 runs (64 to 66 atoms): 16 to 24 s each on 16 vCPUs (AMD EPYC, Intel Xeon).", "rev-vdW-DF2 force constants of an adsorbate by finite differences in the DFT code (66 atoms): 84 s on 16 vCPUs (AMD EPYC)."]}